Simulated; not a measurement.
{"formula": "Cu2GeS3", "space_group": "Cc", "property": "a U for most anions' p and metals' d shells, and the gap", "method": {"name": "ACBN0, starting from the crystal as relaxed in r²SCAN", "program": "Octopus 16.4; Quantum ESPRESSO 7.5", "run_in": "PBEsol+U by ACBN0", "as_run": ["Octopus calculated a U, less its J, for each shell below, from its own orbitals and occupations by ACBN0, self-consistently in PBEsol, without spin or spin–orbit coupling and with no atom moved."], "by_quantity": ["band gap: PBEsol with ACBN0's U's"], "in_general": "ACBN0 gives most anions' p shells and most metals' filled or filling d shells a U, from their Hartree–Fock energy, self-consistently in PBEsol without spin–orbit coupling. Its orbitals aren't orthogonalised, which can change gaps by 1 eV. A magnet starts from its ground state's order, and its orbitals' states aren't searched. On 67 crystals, four magnetic, our tests missed measured gaps by 0.5 eV on average, and by up to 2.4. Octopus calculates the U's and the bands, and Quantum ESPRESSO checks the gap with the same U's. Our own scripts read the gaps from them."}, "notes": ["Octopus calculated a U, less its J, for each shell below, from its own orbitals and occupations by ACBN0, self-consistently in PBEsol, without spin or spin–orbit coupling and with no atom moved.", "The band edges were sought on the k-mesh, and at the ground state's own edges and nearest valleys."], "structure": {"cell": {"a": 6.423, "b": 11.211, "c": 6.443, "beta": 109.05}, "sites": [["Cu", "4a", 0, 0.0848, 0], ["Cu", "4a", 0.0043, 0.2521, 0.4993], ["Ge", "4a", 0.02, 0.4126, 0.0186], ["S", "4a", 0.3796, 0.0824, 0.1328], ["S", "4a", 0.3807, 0.2471, 0.6259], ["S", "4a", 0.384, 0.4155, 0.1243]], "relaxed_in": "r²SCAN", "starting_structure": "a calculated one from the Materials Project"}, "values": {"band_gap_by_ACBN0_in_eV": 0.75, "mean_U_of_the_most_electronegative_anion's_p_shell_by_ACBN0_in_eV": 2.3}, "notes_on_the_results": {"notes": ["Hubbard U: Cu1 3d 6.53, Cu2 3d 6.50, Ge 3d 20.74, S1 3p 2.52, S2 3p 2.17 and S3 3p 2.18 eV. No other shell gets one. A state counts towards a U by its share on that shell, so the U is smaller, often by half, where the shell's band mixes with another.", "Band gap: those U's give 0.75 eV (Quantum ESPRESSO, which checks it, gives 0.75 eV). It is direct. In plain PBEsol, on the same structure, the gap is 0.18 eV."]}, "run_times": {"this_calculation": ["Octopus, PBEsol ACBN0 self-consistent DFT+U ground state with a second run without U (12 atoms, 4×4×4 k-mesh, 38×38×38 real-space grid): 41 min on 16 vCPUs (Intel Xeon)."]}}